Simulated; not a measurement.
{"molecule": "IrCp(C4H6)", "what": "How (butadiene)(cyclopentadienyl)iridium ionises, takes up an electron and breaks into ions, in the gas", "formula": "C9H11Ir", "ligands": {"Cp": "cyclopentadienyl", "C4H6": "butadiene"}, "about": "Each species is calculated as one molecule in vacuum, in its lowest form found. Molecules are chosen to fill series, and some have never been made.", "series": ["The ions of MCp(C4H6), in the gas", "The ions of Ir(C4H6)X, in the gas", "The ions of IrCpL (L neutral), in the gas", "Ions by the loss of Cp from MCp(C4H6), in the gas", "Ions by the loss of X from Ir(C4H6)X, in the gas", "Ions by the loss of Cp from IrCpL (L neutral), in the gas", "Ions by the loss of C4H6 from MCp(C4H6), in the gas", "Ions by the loss of C4H6 from Ir(C4H6)X, in the gas", "Ions by the loss of L from IrCpL (L neutral), in the gas"], "method": {"program": "PySCF 2.15.1, with density fitting. Our own code converges most of its orbitals, by direct minimisation, moves the atoms, and does some of its sums in a faster order.", "structures": "Relaxed in ωB97X-D3(BJ) and def2-TZVP (def2-SVP on C and H past 12 atoms), with core potentials beyond Kr, and with diffuse s and p functions for an anion. Differences of its forces gave the harmonic vibrations. Hirshfeld's charges and spins rest on spherical, spin-restricted Hartree–Fock atoms in their ground configurations, with fractional fillings.", "search": "A neutral's shapes, conformers and spins were searched with the learned potential OrbMol-v2, and then with DFT. Each ion was relaxed in its likely spins, first in def2-SVP, from the neutral's structure, from forms that the potential proposed and, with up to 8 atoms, from stretched and bent ones. It's the lowest form that any start reached, even if its bonds changed. Other isomers weren't searched for, and may lie lower. For IrCp(C4H6)⁻, a low form with other bonds that the search had passed over was then tried in ωB97M-V. Whatever its spin, such a further form is given only if, with the shared terms, it's over 0.05 eV below the first in ωB97M-V, and below it in another functional too.", "energies": "Differences of single points on those structures, with all electrons and scalar relativity (X2C), in x2c-TZVPPall with diffuse s, p and d functions (on H, x2c-TZVPall with a diffuse s). Each electronic state is the lowest found in ωB97X-D3(BJ), and the other methods start from it. Open shells are unrestricted, and so is a singlet where that was found to lower it. The main method is ωB97M-V, whose VV10 term is added after convergence, and B2GP-PLYP is a double hybrid. Each species has the spin that is lowest in ωB97M-V, unless all three other functionals put another lower. PBE0, and r²SCAN more so, tend to spread a hole or an extra electron too widely, which makes such ions too stable. An anion counts only if it holds its electron, in ωB97M-V and at its own structure, since the energy of one that doesn't depends on the basis.", "shared_terms": "Every method's value includes the same spin–orbit shift, from two-component X2C with Boettger's screening, in a split-valence basis, with 30% exact and 70% non-collinear Slater exchange, whose spin part is scaled where a transition metal's spin would otherwise change. In tests that scaling itself lowered a state by up to 0.14 eV (2% of an ionisation energy), and which states had it isn't recorded. The shift can also miss much of a degenerate level's lowering, which matters most in small radicals of heavy metals. Adiabatic values and thresholds are for 0 K, with the same unscaled zero-point energies. Vertical ones have none. An affinity is positive where the anion lies below the neutral.", "neutrals_whose_search_was_refined_in_PBE0-D3(BJ)_in_dft": ["IrCp(C4H6)", "Ir(C4H6)", "Cp", "IrCp", "1,3-C4H6"]}, "checks_against_measurements": ["On 24 measured vertical ionisation energies of transition metals' compounds (d⁰ and d¹⁰ halides and oxides, metallocenes and two carbonyls), ωB97M-V is off by a mean of 0.22 eV (2.3%), which passes the limit of 5% that was set beforehand, as do its trends. It had no case like this one, so this counts as unchecked.", "On 23 measured adiabatic ionisation energies of transition metals' compounds (small oxides, carbonyls, Cp compounds and three monofluorides), ωB97M-V is off by a mean of 0.22 eV (2.9%), which passes the limit of 5% that was set beforehand, as do its trends. It had no case like this one, so this counts as unchecked.", "On 36 measured adiabatic electron affinities of transition metals' compounds (mostly oxides and carbonyls, with only two halides), ωB97M-V is off by a mean of 0.20 eV (9.8%), which passes the limit of 12% that was set beforehand, as do its trends. It had no case like this one, so this counts as unchecked.", "On 14 measured vertical detachment energies (two thirds of them of metal halides' closed-shell anions), ωB97M-V is off by a mean of 0.13 eV (2.7%), but that is too few to judge. It gave no value for 1 more. Its mean signed error is -2.0%, and its largest is 0.22 eV. Its differences between related molecules are 17% off, and 5 of the 5 that are clearly not zero have the right sign. The other methods' mean errors are PBE0-D3(BJ) 11.1% on 14, r²SCAN-D4 15.0% on 14, B2GP-PLYP-D3(BJ) 5.4% on 14, CCSD(T) 1.2% on 14.", "On 16 measured thresholds of dissociative ionisation (of halomethanes, three hydrides and three carbonyls), ωB97M-V is off by a mean of 0.25 eV (2.1%), which passes the limit of 3% that was set beforehand, as do its trends. It had no case like this one, so this counts as unchecked.", "Vertical affinities and the other thresholds have no check of their own."], "check_of_the_search": "120 of these molecules, of up to 25 atoms, were drawn at random and calculated again from other starts, with twice the search. Of 63 main-group ones, 59 kept their ionisation energies and adiabatic affinity within 0.05 eV (about 0.5% of an ionisation energy), and in 1 a value changed by over 0.2 eV or only one search found the ion. Of 57 with a transition metal, 54 kept their ionisation energies and adiabatic affinity within 0.05 eV (about 0.5% of an ionisation energy), and in none a value changed by over 0.2 eV or only one search found the ion.", "check_in_a_second_code": "Psi4 1.11 repeated ωB97M-V's single points for 56 small molecules drawn at random, from its own first guess and with no search for the electronic state. Of 99 adiabatic ionisation energies and affinities, 88 agree within 0.02 eV (about 0.2% of an ionisation energy, or 1% of an affinity), and 9 differ by over 0.1 eV. In 8 of those Psi4's total energies are the higher, as they would be if it stopped in a higher state. The median difference is 0.3 meV. ", "ionisation": {"vertical_ionisation_energy": {"eV": {"ωB97M-V": 7.29, "PBE0-D3(BJ)": 7.22, "r²SCAN-D4": 7.15, "B2GP-PLYP-D3(BJ)": 7.34}, "agreement": "They agree on its sign, and span 0.19 eV (3% of ωB97M-V's).", "of_which_eV": {"spin–orbit": -0.05}}, "adiabatic_ionisation_energy": {"eV": {"ωB97M-V": 6.82, "PBE0-D3(BJ)": 6.78, "r²SCAN-D4": 6.73, "B2GP-PLYP-D3(BJ)": 6.86}, "agreement": "They agree on its sign, and span 0.13 eV (2% of ωB97M-V's).", "of_which_eV": {"zero-point": 0.01, "spin–orbit": -0.05}}, "the_ion's_relaxation_from_the_neutral's_structure_in_ωB97M-V_eV": -0.48, "the_orbital_that_is_emptied_in_ωB97M-V": {"percent_on": {"C 2p": 47, "Ir 5d": 44, "H 1s": 5}, "rms_radius_Å": 1.9, "without_that_electron_it_is_a": "doublet"}}, "attachment": {"adiabatic_electron_affinity": {"the_ion_is": "rearranged", "eV": {"ωB97M-V": -0.7, "PBE0-D3(BJ)": -0.73, "r²SCAN-D4": -0.58, "B2GP-PLYP-D3(BJ)": -0.8}, "agreement": "They agree on its sign, and span 0.22 eV (31% of ωB97M-V's).", "of_which_eV": {"zero-point": 0.18, "spin–orbit": 0.0}}, "anion's_vertical_detachment_energy": {"the_ion_is": "rearranged", "eV": {"ωB97M-V": 1.35, "PBE0-D3(BJ)": 1.34, "r²SCAN-D4": 1.37, "B2GP-PLYP-D3(BJ)": 1.32}, "agreement": "They agree on its sign, and span 0.05 eV (4% of ωB97M-V's).", "of_which_eV": {"spin–orbit": -0.08}}, "the_extra_electron's_orbital_in_the_relaxed_anion_in_ωB97M-V": {"percent_on": {"Ir 5d": 54, "C 2p": 35}, "rms_radius_Å": 1.9, "without_that_electron_it_is_a": "singlet"}, "notes": ["At the neutral's structure, IrCp(C4H6)⁻ isn't bound in these calculations, so no vertical affinity is given.", "IrCp(C4H6)⁻ has 1 stretched or broken Ir–C bond (4.14 Å).", "A spectrum is unlikely to show the adiabatic value, since that form is so unlike the neutral, and a barrier may lie between them.", "In the search's def2-SVP, the lowest form with the neutral's bonds is a doublet 0.2 eV higher, which may not be a minimum.", "In ωB97M-V the anion lies above the neutral and a free electron, so it's at best metastable."]}, "breaking": {"a_threshold_is": "The least energy that an electron has to bring, for two parts at rest in their lowest forms. An ion can appear later than that, since no barrier or rate of breaking is calculated, and attachment happens only at the molecule's resonances, which aren't calculated either. A negative threshold means that the step gives out energy. To break a bond into neutrals or an ion pair, an electron usually has to excite the molecule first, which can take several eV more than the energy given. Only the breaks that are listed were calculated, and another, such as one within a ligand or the loss of H2 or HX, may need less.", "breaks": [{"parts": [{"species": "Ir(C4H6)", "name": "(butadiene)iridium", "spins": {"Ir(C4H6)": "doublet", "Ir(C4H6)⁺": "singlet", "Ir(C4H6)⁻": "singlet"}, "in_ωB97M-V_eV": {"adiabatic ionisation energy": 6.19, "adiabatic electron affinity": 1.06}}, {"species": "Cp", "name": "cyclopentadienyl radical", "spins": {"Cp": "doublet", "Cp⁺": "triplet", "Cp⁻": "singlet"}, "in_ωB97M-V_eV": {"adiabatic ionisation energy": 8.32, "adiabatic electron affinity": 1.78}}], "thresholds": [{"bond dissociation energy at 0 K": "IrCp(C4H6) → Ir(C4H6) + Cp", "eV": {"ωB97M-V": 5.55, "PBE0-D3(BJ)": 5.45, "r²SCAN-D4": 5.22, "B2GP-PLYP-D3(BJ)": 5.73}, "agreement": "They agree on its sign, and span 0.51 eV (9% of ωB97M-V's).", "of_which_eV": {"zero-point": -0.24, "spin–orbit": -0.02}}, {"dissociative ionisation": "e⁻ + IrCp(C4H6) → Ir(C4H6)⁺ + Cp + 2 e⁻", "eV": {"ωB97M-V": 11.74, "PBE0-D3(BJ)": 11.71, "r²SCAN-D4": 11.64, "B2GP-PLYP-D3(BJ)": 11.91}, "agreement": "They agree on its sign, and span 0.27 eV (2% of ωB97M-V's).", "of_which_eV": {"zero-point": -0.18, "spin–orbit": 0.05}, "dissociation_energy_of_IrCp(C4H6)⁺_into_these_in_ωB97M-V_eV": 4.92}, {"dissociative ionisation": "e⁻ + IrCp(C4H6) → Ir(C4H6) + Cp⁺ + 2 e⁻", "eV": {"ωB97M-V": 13.86, "PBE0-D3(BJ)": 13.69, "r²SCAN-D4": 13.42, "B2GP-PLYP-D3(BJ)": 13.92}, "agreement": "They agree on its sign, and span 0.50 eV (4% of ωB97M-V's).", "of_which_eV": {"zero-point": -0.16, "spin–orbit": -0.02}, "dissociation_energy_of_IrCp(C4H6)⁺_into_these_in_ωB97M-V_eV": 7.05}, {"dissociative attachment": "e⁻ + IrCp(C4H6) → Ir(C4H6)⁻ + Cp", "eV": {"ωB97M-V": 4.48, "PBE0-D3(BJ)": 4.38, "r²SCAN-D4": 4.15, "B2GP-PLYP-D3(BJ)": 4.55}, "agreement": "They agree on its sign, and span 0.40 eV (9% of ωB97M-V's).", "of_which_eV": {"zero-point": -0.32, "spin–orbit": 0.01}, "dissociation_energy_of_IrCp(C4H6)⁻_into_these_in_ωB97M-V_eV": 3.79}, {"dissociative attachment": "e⁻ + IrCp(C4H6) → Ir(C4H6) + Cp⁻", "eV": {"ωB97M-V": 3.76, "PBE0-D3(BJ)": 3.72, "r²SCAN-D4": 3.53, "B2GP-PLYP-D3(BJ)": 3.9}, "agreement": "They agree on its sign, and span 0.37 eV (10% of ωB97M-V's).", "of_which_eV": {"zero-point": -0.23, "spin–orbit": -0.02}, "dissociation_energy_of_IrCp(C4H6)⁻_into_these_in_ωB97M-V_eV": 3.07}, {"ion pair": "e⁻ + IrCp(C4H6) → Ir(C4H6)⁺ + Cp⁻ + e⁻", "eV": {"ωB97M-V": 9.96, "PBE0-D3(BJ)": 9.98, "r²SCAN-D4": 9.95, "B2GP-PLYP-D3(BJ)": 10.07}, "agreement": "They agree on its sign, and span 0.12 eV (1% of ωB97M-V's).", "of_which_eV": {"zero-point": -0.18, "spin–orbit": 0.05}}]}, {"parts": [{"species": "IrCp", "name": "(cyclopentadienyl)iridium", "spins": {"IrCp": "triplet", "IrCp⁺": "doublet", "IrCp⁻": "quartet"}, "in_ωB97M-V_eV": {"adiabatic ionisation energy": 6.4, "adiabatic electron affinity": 1.08}}, {"species": "1,3-C4H6", "name": "1,3-butadiene", "spins": {"1,3-C4H6": "singlet", "1,3-C4H6⁺": "doublet"}, "in_ωB97M-V_eV": {"adiabatic ionisation energy": 8.76}, "notes": ["No form of 1,3-C4H6⁻ was found that holds its electron and lies less than 1 eV above 1,3-C4H6, in ωB97X-D3(BJ) and without zero-point energy."]}], "thresholds": [{"bond dissociation energy at 0 K": "IrCp(C4H6) → IrCp + 1,3-C4H6", "eV": {"ωB97M-V": 4.64, "PBE0-D3(BJ)": 4.8, "r²SCAN-D4": 4.7, "B2GP-PLYP-D3(BJ)": 5.02}, "agreement": "They agree on its sign, and span 0.38 eV (8% of ωB97M-V's).", "of_which_eV": {"zero-point": -0.18, "spin–orbit": -0.11}}, {"dissociative ionisation": "e⁻ + IrCp(C4H6) → IrCp⁺ + 1,3-C4H6 + 2 e⁻", "eV": {"ωB97M-V": 11.04, "PBE0-D3(BJ)": 11.24, "r²SCAN-D4": 11.3, "B2GP-PLYP-D3(BJ)": 11.37}, "agreement": "They agree on its sign, and span 0.33 eV (3% of ωB97M-V's).", "of_which_eV": {"zero-point": -0.16, "spin–orbit": -0.1}, "dissociation_energy_of_IrCp(C4H6)⁺_into_these_in_ωB97M-V_eV": 4.23}, {"dissociative ionisation": "e⁻ + IrCp(C4H6) → IrCp + 1,3-C4H6⁺ + 2 e⁻", "eV": {"ωB97M-V": 13.4, "PBE0-D3(BJ)": 13.48, "r²SCAN-D4": 13.32, "B2GP-PLYP-D3(BJ)": 13.82}, "agreement": "They agree on its sign, and span 0.50 eV (4% of ωB97M-V's).", "of_which_eV": {"zero-point": -0.2, "spin–orbit": -0.11}, "dissociation_energy_of_IrCp(C4H6)⁺_into_these_in_ωB97M-V_eV": 6.58}, {"dissociative attachment": "e⁻ + IrCp(C4H6) → IrCp⁻ + 1,3-C4H6", "eV": {"ωB97M-V": 3.56, "PBE0-D3(BJ)": 3.69, "r²SCAN-D4": 3.5, "B2GP-PLYP-D3(BJ)": 3.88}, "agreement": "They agree on its sign, and span 0.38 eV (11% of ωB97M-V's).", "of_which_eV": {"zero-point": -0.19, "spin–orbit": -0.03}, "dissociation_energy_of_IrCp(C4H6)⁻_into_these_in_ωB97M-V_eV": 2.87}, {"ion pair": "e⁻ + IrCp(C4H6) → IrCp⁻ + 1,3-C4H6⁺ + e⁻", "eV": {"ωB97M-V": 12.32, "PBE0-D3(BJ)": 12.37, "r²SCAN-D4": 12.12, "B2GP-PLYP-D3(BJ)": 12.69}, "agreement": "They agree on its sign, and span 0.57 eV (5% of ωB97M-V's).", "of_which_eV": {"zero-point": -0.21, "spin–orbit": -0.03}}]}], "notes": ["In ωB97M-V the lowest dissociative ionisation here is e⁻ + IrCp(C4H6) → IrCp⁺ + 1,3-C4H6 + 2 e⁻, at 11.04 eV. It's the lowest in the other methods too.", "In ωB97M-V the lowest dissociative attachment here is e⁻ + IrCp(C4H6) → IrCp⁻ + 1,3-C4H6, at 3.56 eV. It's the lowest in the other methods too."]}, "structures": [{"species": "IrCp(C4H6)", "spin": "singlet", "in_ωB97X-D3(BJ)": {"parts": [{"part": "Ir", "count": 1, "Hirshfeld_charge_e": 0.15}, {"part": "Cp", "count": 1, "distances_Å": {"Ir–C": [2.189, 2.193, 2.193, 2.259, 2.259]}, "Hirshfeld_charge_e": 0.0}, {"part": "C4H6", "count": 1, "distances_Å": {"Ir–C": [2.111, 2.111, 2.118, 2.118]}, "Hirshfeld_charge_e": -0.15}], "angles_degrees": {"C4H6–Ir–Cp": [174]}, "zero_point_energy_eV": 4.767, "atoms_Å": "Ir 0.000 0.000 0.000; C 0.445 0.624 2.125; C -0.866 0.061 2.014; C -0.746 -1.307 1.589; C 0.656 -1.560 1.396; C 1.387 -0.379 1.742; H 0.680 1.640 2.440; H -1.799 0.575 2.241; H -1.557 -2.024 1.473; H 1.090 -2.503 1.068; H 2.470 -0.267 1.713; C 0.388 -0.802 -1.921; C 0.915 0.541 -1.823; C -0.035 1.542 -1.441; C -1.378 1.058 -1.211; H 1.128 -1.606 -2.003; H -0.516 -0.988 -2.511; H 1.981 0.780 -1.889; H 0.291 2.560 -1.208; H -2.064 1.755 -0.717; H -1.867 0.435 -1.968"}}, {"species": "IrCp(C4H6)⁺", "spin": "doublet", "⟨S²⟩_in_ωB97M-V": 0.76, "starts_relaxed": {"by the learned potential": 30, "by DFT": 2}, "in_ωB97X-D3(BJ)": {"parts": [{"part": "Ir", "count": 1, "Hirshfeld_charge_e": 0.3, "Hirshfeld_spin": 0.52}, {"part": "Cp", "count": 1, "distances_Å": {"Ir–C": [2.199, 2.2, 2.209, 2.209, 2.225]}, "Hirshfeld_charge_e": 0.38, "Hirshfeld_spin": 0.21}, {"part": "C4H6", "count": 1, "distances_Å": {"Ir–C": [2.15, 2.151, 2.162, 2.162]}, "Hirshfeld_charge_e": 0.32, "Hirshfeld_spin": 0.27}], "angles_degrees": {"C4H6–Ir–Cp": [163]}, "zero_point_energy_eV": 4.774, "atoms_Å": "Ir 0.000 0.000 0.000; C 0.519 0.745 2.014; C -0.779 0.132 2.053; C -0.625 -1.254 1.729; C 0.756 -1.488 1.432; C 1.468 -0.257 1.630; H 0.742 1.788 2.238; H -1.713 0.625 2.321; H -1.427 -1.990 1.668; H 1.194 -2.443 1.144; H 2.542 -0.112 1.512; C 0.634 -0.707 -1.929; C 1.044 0.644 -1.781; C 0.091 1.648 -1.396; C -1.264 1.292 -1.165; H 1.410 -1.470 -2.031; H -0.318 -0.961 -2.412; H 2.106 0.903 -1.740; H 0.472 2.624 -1.081; H -1.915 2.031 -0.691; H -1.784 0.584 -1.822"}}, {"species": "IrCp(C4H6)⁻", "spin": "doublet", "⟨S²⟩_in_ωB97M-V": 0.75, "starts_relaxed": {"by the learned potential": 26, "by DFT": 3}, "in_ωB97X-D3(BJ)": {"parts": [{"part": "Ir", "count": 1, "Hirshfeld_charge_e": 0.01, "Hirshfeld_spin": 0.73}, {"part": "Cp", "count": 1, "distances_Å": {"Ir–C": [2.245, 2.25, 2.252, 2.266, 2.267]}, "Hirshfeld_charge_e": -0.45, "Hirshfeld_spin": 0.19}, {"part": "C4H6", "count": 1, "distances_Å": {"Ir–C": [2.062, 2.097, 3.021, 4.138]}, "Hirshfeld_charge_e": -0.57, "Hirshfeld_spin": 0.09}], "angles_degrees": {"C4H6–Ir–Cp": [155]}, "zero_point_energy_eV": 4.586, "atoms_Å": "Ir 0.000 0.000 0.000; C 0.495 0.465 2.145; C -0.765 -0.221 2.121; C -0.549 -1.531 1.580; C 0.844 -1.648 1.270; C 1.498 -0.420 1.628; H 0.664 1.476 2.519; H -1.718 0.181 2.466; H -1.304 -2.305 1.444; H 1.330 -2.530 0.853; H 2.566 -0.213 1.555; C 0.050 1.375 -1.536; C -1.169 0.543 -1.654; C -1.256 -0.480 -2.705; C -2.373 -1.025 -3.231; H -0.076 2.443 -1.300; H 0.824 1.231 -2.309; H -2.139 1.006 -1.419; H -0.287 -0.841 -3.081; H -3.370 -0.715 -2.891; H -2.325 -1.815 -3.988"}}], "run_times": ["ωB97X-D3(BJ) relaxations of a neutral species, with its vibrations, and its single points in four functionals and with spin–orbit coupling, and its ions at that structure, its Hartree–Fock orbitals and its dipole in small fields, in PySCF (21 atoms): 662 s on 16 vCPUs (AMD EPYC).", "search over the ions' shapes, conformers and spins, with the learned potential OrbMol-v2, 5 runs (10 to 21 atoms): 28 to 162 s each on 4 vCPUs (AMD EPYC).", "ωB97X-D3(BJ) relaxations of a cation, with its vibrations, and its single points in four functionals and with spin–orbit coupling, in PySCF (21 atoms): 1,150 s on 16 vCPUs (AMD EPYC).", "ωB97X-D3(BJ) relaxations of an anion, with its vibrations, and its single points in four functionals and with spin–orbit coupling, in PySCF (21 atoms): 1,744 s on 16 vCPUs (Intel Xeon).", "ωB97X-D3(BJ) relaxations of an anion, with a single point in ωB97M-V, in PySCF (21 atoms): 169 s on 8 vCPUs (AMD EPYC).", "ωB97X-D3(BJ) relaxations of a neutral species, with its vibrations, and its single points in four functionals and with spin–orbit coupling, and its ions at that structure, its Hartree–Fock orbitals and its dipole in small fields, in PySCF, 2 runs (11 atoms): 962 to 1,460 s each on 8 vCPUs (Intel Xeon).", "ωB97X-D3(BJ) relaxations of a cation, with its vibrations, and its single points in four functionals and with spin–orbit coupling, in PySCF, 2 runs (11 atoms): 539 to 1,008 s each on 8 vCPUs (AMD EPYC).", "ωB97X-D3(BJ) relaxations of an anion, with its vibrations, and its single points in four functionals and with spin–orbit coupling, in PySCF, 2 runs (11 atoms): 960 to 1,280 s each on 8 vCPUs (AMD EPYC).", "ωB97X-D3(BJ) relaxations of a neutral species, with its vibrations, and its single points in four functionals and with spin–orbit coupling, and its ions at that structure, its Hartree–Fock orbitals and its dipole in small fields, in PySCF, 2 runs (10 atoms): 207 to 519 s each on 4 vCPUs (AMD EPYC).", "ωB97X-D3(BJ) relaxations of a cation, with its vibrations, and its single points in four functionals and with spin–orbit coupling, in PySCF, 2 runs (10 atoms): 285 to 537 s each on 4 vCPUs (AMD EPYC).", "ωB97X-D3(BJ) relaxations of an anion, with its vibrations, and its single points in four functionals and with spin–orbit coupling, in PySCF (10 atoms): 441 s on 4 vCPUs (AMD EPYC).", "ωB97X-D3(BJ) relaxations of an anion, in PySCF (10 atoms): 63 s on 4 vCPUs (AMD EPYC)."]}